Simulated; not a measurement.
{"formula": "Ca3GeSe4", "space_group": "Pmm2", "property": "dielectric response", "method": {"name": "r²SCAN perturbation theory for the field, and r²SCAN+rVV10 finite displacements for the vibrations, at 0 K", "program": "dft", "known_error": "In our tests against measurements, in r²SCAN, electronic permittivities of main-group and closed-shell compounds were typically 4% too high (65 crystals), and static ones from 20 to 40 were 16% off (20, mostly measured at room temperature)."}, "notes": ["In our tests on crystals that have gaps under 1.5 eV and no Pb or Bi, the electronic permittivity was up to 40% off.", "The indices and the reflectance, at normal incidence, hold well below the gap and above the vibrations, and the polarisability is by Clausius and Mossotti's relation. A single permittivity is a mean over directions, and the single index and the reflectance follow from the mean electronic permittivity. The principal indices are listed lowest first, and the birefringence is their spread.", "Tensors have x along a and y in the plane of a and b, and a Born tensor is that of the atom at its site's listed position, with a row for each direction of the field. An element's sites are numbered in the structure's order.", "The listed frequencies are harmonic, at Γ and transverse, with each degenerate set given once. Stability away from Γ wasn't calculated.", "The static permittivity is for a cell that keeps its shape, so it leaves out any part from a piezoelectric strain.", "The remaining notes are on the crystal's structure and ground state.", "The gap in r²SCAN+rVV10 is typically 20 to 30% too narrow, by our tests."], "caution": "Some of these results are doubtful; see the notes after them.", "structure": {"cell": {"a": 4.109, "b": 11.747, "c": 4.18}, "sites": [["Ca", "1a", 0, 0, 0], ["Ca", "2h", 0.5, 0.2519, 0.4945], ["Ge", "1b", 0, 0.5, 0.0365], ["Se", "1c", 0.5, 0, 0.4998], ["Se", "1d", 0.5, 0.5, 0.4382], ["Se", "2g", 0, 0.2538, 0.9961]], "relaxed_in": "r²SCAN+rVV10", "starting_structure": "a calculated one from the Open Quantum Materials Database"}, "values": {"static_permittivity": 34.5, "electronic_permittivity": 7.78, "ionic_permittivity": 26.8, "refractive_index": 2.79, "principal_refractive_indices": [2.588, 2.75, 3.014], "birefringence": 0.426, "reflectance_below_the_gap": 0.223, "electronic_polarisability_Å3_per_formula_unit": 33.4, "static_permittivity_tensor": [[53.1, 0, 0], [0, 37.3, 0], [0, 0, 13.3]], "electronic_permittivity_tensor": [[9.08, 0, 0], [0, 6.7, 0], [0, 0, 7.56]], "born_charges_e": [{"site": "Ca1", "mean": 2.55, "tensor": [[2.34, 0, 0], [0, 2.93, 0], [0, 0, 2.38]]}, {"site": "Ca2", "mean": 2.23, "tensor": [[2.2, 0, 0], [0, 2.15, -0.02], [0, -0.28, 2.32]]}, {"site": "Ge", "mean": 3.63, "tensor": [[4.93, 0, 0], [0, 3.62, 0], [0, 0, 2.35]]}, {"site": "Se1", "mean": -2.48, "tensor": [[-2.3, 0, 0], [0, -2.81, 0], [0, 0, -2.34]]}, {"site": "Se2", "mean": -3.08, "tensor": [[-5.0, 0, 0], [0, -1.6, 0], [0, 0, -2.63]]}, {"site": "Se3", "mean": -2.54, "tensor": [[-2.19, 0, 0], [0, -3.22, -0.05], [0, -0.17, -2.21]]}], "infrared_active_frequencies_cm-1": [53, 54, 58, 62, 63, 77, 79, 118, 131, 151, 157, 192, 196, 198, 199, 200, 202, 212, 214], "permittivity_that_each_adds": [0.09, 1.4, 0.1, 11.9, 8.58, 0.15, 0.01, 0.13, 0.07, 0.42, 0.45, 0.76, 1.19, 1.24, 0.0, 0.06, 0.02, 0.2, 0.01], "other_optical_frequencies_cm-1": [59, 198], "highest_polar_longitudinal_frequency_cm-1": 256}, "ground_state": {"method": "r²SCAN+rVV10", "program": "dft", "energy_above_hull_meV_per_atom": 36, "magnetic_order": "none"}, "notes_on_the_results": {"notes": ["The least direct gap is only 1.26 eV in r²SCAN+rVV10, whose gaps are usually too narrow, so the electronic permittivity and the figures that grow with it may be too large. In our tests r²SCAN's ε∞ was 7% above measurement in GaAs, but 29% in Cu₂O, whose band edge has d states.", "Of the 26.8 that the ions add to the mean permittivity, 11.9 comes from the vibration at 62 cm⁻¹ (kinetic energy 74% Ge and 25% Se) and 8.58 from that at 63 cm⁻¹ (63% Ge and 36% Se). The lowest vibration that adds 0.1 or more is at 54 cm⁻¹ (77% Se, 12% Ge and 11% Ca), and adds 1.40. The polar vibrations' mean frequency, weighted by what each adds and taken over inverse squares, is 67 cm⁻¹.", "The lowest optical vibration's kinetic energy is 62% Se, 26% Ge and 11% Ca, and the highest one's 88% Ca and 11% Se.", "The remaining notes are on the crystal's structure and ground state.", "The crystal's relaxation began in space group Pm with 8 atoms in the primitive cell, and ended within 0.03 Å of the higher symmetry of space group Pmm2."]}, "run_times": {"this_property": ["r²SCAN+rVV10 finite-difference Γ-point phonons with their ground state (8 atoms, 120 k-points): 1.9 min on 16 vCPUs (Intel Xeon).", "r²SCAN DFPT permittivity and Born charges with their ground state (8 atoms, 120 k-points, 200-point k-mesh for the density and further k-points of its own for the field's response): 50 s on 16 vCPUs (AMD EPYC).", "Together these used 43 vCPU-minutes."]}}